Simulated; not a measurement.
{"material": "Pnma Co₂Si(001) on Pmn2₁ Te₂SO₇(110)", "family": "metals on semiconductors and insulators", "design": {"substrate": "Te2SO7", "film": "Co2Si", "fit": 1}, "method": "One abrupt interface between two stoichiometric slabs in vacuum, at 0 K, with the film strained to the substrate. Indices are on the axes of each space group's standard setting. Each crystal was relaxed beforehand in r²SCAN+rVV10 in VASP. The learned potential PET-MAD ranked its faces and endings, and with D3 chose the arrangement, and but for magnetic metals and some other magnets set the film's thinning and inner displacements and each slab's far face, which DFT holds as they are. r²SCAN+rVV10 in our DFT code (PAW, 480 eV, dipole correction) relaxed up to 6 Å on each side of the interface, and the same atoms of each slab alone, for up to three pairs of endings. The values are those of the pair with the highest work of separation less the cost of its two cuts, which is the potential's less what the bare slabs gain in DFT. Band edges are those of the unstrained bulk crystals in HSE06, plus any spin–orbit shift from r²SCAN in VASP, lined up by the atoms' potentials in each slab's middle, and followed to the interface along any field there.", "check_against_measurements": {"summary": "The barriers were compared with published measurements on 249 pairs, whatever face was measured and with a pair's two barriers related by its measured gap, and were 0.45 eV off for electrons and 0.53 for holes (root mean square), with the largest misses on wide gaps. Their differences between two substrates under one metal beat predicting none, though for electrons only narrowly without the gaps of over 5 eV, but those between two metals on one substrate didn't: they were 0.44 eV off against 0.38, though 70% of those measured at 0.2 eV or more had the right sign. The works were compared with those of 62 pairs, mostly from liquid drops on ceramics or glass and then raised by 28% (the median by which the solid metals' calculated surface energies exceed their liquids' measured surface tensions), and were 0.76 J/m² too high on average, most of all on nitrides, SiC and diamond, and their differences were worse than predicting none (1.04 against 0.54 J/m²). The dipole is unchecked. Where two metals' barriers were calculated to differ by 0.65 eV or more, the measured difference was typically a third of that, so a ranking of metals is the calculation's, and may not hold in real contacts. The 25 electron barriers that were calculated at 0.6 eV or less, with 1.5 eV or more for holes, were 0.5 eV too low on average. About a fifth of the library was added after this comparison: most of its magnets, ordered alloys and semimetals, every crystal of over 24 atoms, and those with Pr, Nd or a noble gas. Eleven electron barriers with those metals, seven of them Cr's, were then 0.77 eV off, or 0.43 without Cr on BN, which was 2.2 eV too low. Three more were stopped unfinished.", "properties": {"electron barrier": {"bar": "missed, with an error in a change of substrate of 0.63 eV, against a bar of 0.40 and 1.31 for predicting no change", "least_change_taken_as_resolved": "0.65 eV"}, "hole barrier": {"bar": "missed, with an error in a change of substrate of 0.80 eV, against a bar of 0.40 and 1.71 for predicting no change", "least_change_taken_as_resolved": "0.8 eV"}}, "failed": {"a barrier's change between two metals on one substrate": "an error of 0.44 eV, against a bar of 0.40 and 0.38 for predicting no change", "work of separation": "an error in a change of 1.04 J/m², against a bar of 0.45 and 0.54 for predicting no change"}}, "known_limit": "Against measurements of liquid metals on crystals with a gap, this method's works of separation did worse than predicting no change. They are those of ideal, clean faces, and can be many times the measured ones, above all on diamond, SiC and nitrides.", "warnings": ["Co₂Si is taken to have no magnetic order, and so has no spin here, whether or not r²SCAN would give it a moment.", "Nothing tests how far the two crystals would react in time, or whether this interface could be grown. Other faces, endings or oxygen contents can give very different values."], "substrate": {"formula": "Te2SO7", "space_group": "Pmn2_1", "lattice_lengths_A": [8.824, 6.931, 4.598], "face": "(110)", "cells_in_the_ending": 1, "outer_planes_before_relaxing": "O₂, O at 0.5 Å, TeS at 1.0 Å, TeO₂ at 1.6 Å", "on_the_relaxed_bare_face": "each element's outermost atom lies at a depth of 0.0 Å for O, 0.9 Å for Te and 1.3 Å for S", "hse06_gap_eV": 4.83, "r2scan_rvv10_gap_without_spin_orbit_coupling_eV": 4.11, "spin_orbit_coupling_included": true, "bare_ionisation_energy_eV": 8.31, "bare_electron_affinity_eV": 3.49}, "film": {"formula": "Co2Si", "space_group": "Pnma", "lattice_lengths_A": [4.798, 3.659, 6.982], "face": "(001)", "cells_in_the_ending": 1, "outer_planes_before_relaxing": "CoSi, Co at 1.1 Å, Co at 1.5 Å, CoSi at 2.4 Å", "on_the_relaxed_bare_face": "each element's outermost atom lies at a depth of 0.0 Å for Co and 0.1 Å for Si", "note": "The lattice lengths are the unstrained crystal's, and the bare levels the strained film's.", "bare_work_function_eV": 4.88}, "fit": "3 cells of Co₂Si(001) on 1 of Te₂SO₇(110), with [100] along [001], in 51.6 Å² and 152 atoms; the film is strained by +2.2% and −4.2% in the plane and +0.6% along its normal", "values": {"electron_barrier_eV": 2.43, "hole_barrier_eV": 2.4, "work_of_separation_J_per_m2": 1.25, "shortest_distance_across_A": 1.66, "interface_dipole_eV": -1.04}, "standard_errors": {}, "definitions": {"electron_barrier_eV": "The substrate's conduction edge less the Fermi level.", "hole_barrier_eV": "The Fermi level less the substrate's valence edge.", "work_of_separation_J_per_m2": "The energy to part the interface into two relaxed slabs, with the film still strained.", "shortest_distance_across_A": "The shortest distance between an atom of the substrate and one of the film.", "interface_dipole_eV": "How far joining raises the film's levels against the substrate's, from where a common vacuum level puts them."}, "search": ["the learned potential PET-MAD, with D3's dispersion, relaxed 32 placings, and has a work of separation of 1.29 J/m² for this one", "Te₂SO₇ ends, before relaxing and in one cell of its face, in O₂, O at 0.5 Å, TeS at 1.0 Å, TeO₂ at 1.6 Å", "Co₂Si ends, before relaxing and in one cell of its face, in CoSi, Co at 1.1 Å, Co at 1.5 Å, CoSi at 2.4 Å"], "other_endings": [], "bonding": "shortest distance across 1.66 Å (Si–O, the film's atom first); contacts within 1.17 times their covalent radii and 0.7 Å of both atoms' shortest: Si–O 1.9 per nm² at 1.66 Å, Co–O 5.8 per nm² at 1.94–1.98 Å, Co–Te 5.8 per nm² at 2.48–2.74 Å", "structure": {"cell_A": [[4.598, 0.0, 0.0], [0.0, 11.221, 0.0], [0.0, 0.0, 50.4]], "symbols": "O O O Te S O Te O O O O O O Te O S Te O O O O O O Te S O Te O O O O O O Te O S Te O O O O O O Te S O Te O O O O O O Te O S Te O O O O O O Te S O Te O O O O O O Te O S Te O O O Co Si Co Co Si Co Co Si Co Co Si Co Co Si Co Co Si Co Co Si Co Co Si Co Co Si Co Co Si Co Co Si Co Co Si Co Co Si Co Co Si Co Co Si Co Co Si Co Co Si Co Co Si Co Co Si Co Co Si Co Co Si Co Co Si Co Co Si Co Co Si Co", "substrate_atoms": 80, "positions_from_the_learned_potential_A": [[0.28, 1.24, 7.86], [1.91, 3.86, 7.49], [3.41, 10.55, 8.13], [0.36, 3.75, 8.36], [4.25, 0.35, 8.81], [0.48, 5.65, 8.99], [2.21, 8.93, 9.23], [3.87, 8.0, 9.2], [0.66, 10.86, 9.65], [3.39, 1.17, 9.73], [1.04, 3.09, 10.25], [3.0, 4.51, 10.37], [1.58, 7.55, 10.53], [4.5, 6.62, 10.53], [2.77, 9.85, 10.82], [1.92, 3.96, 11.17], [2.27, 0.39, 11.5], [1.07, 5.04, 11.74], [4.0, 0.44, 12.32], [2.37, 3.08, 12.24], [0.14, 8.0, 13.12], [1.7, 10.61, 13.19], [3.4, 6.07, 13.61], [4.58, 10.69, 13.99], [4.24, 7.16, 14.2], [0.42, 1.23, 14.6], [2.28, 4.47, 14.76], [4.0, 3.67, 14.88], [0.72, 6.54, 14.98], [3.4, 7.99, 15.12], [1.1, 9.95, 15.82], [3.02, 0.17, 15.95], [1.7, 3.04, 16.05], [4.58, 2.25, 16.17], [2.72, 5.48, 16.33], [1.94, 10.78, 16.73], [2.28, 7.25, 16.95], [1.1, 0.64, 17.33], [4.0, 7.32, 17.75], [2.43, 9.93, 17.81], [0.14, 3.72, 18.57], [1.7, 6.33, 18.64], [3.4, 1.79, 19.06], [4.58, 6.4, 19.44], [4.24, 2.88, 19.65], [0.42, 8.17, 20.05], [2.28, 0.19, 20.21], [4.0, 10.61, 20.33], [0.72, 2.26, 20.44], [3.4, 3.71, 20.57], [1.1, 5.66, 21.27], [3.02, 7.11, 21.4], [1.7, 9.98, 21.5], [4.58, 9.19, 21.62], [2.72, 1.2, 21.78], [1.94, 6.5, 22.18], [2.28, 2.97, 22.4], [1.1, 7.58, 22.78], [4.0, 3.04, 23.2], [2.43, 5.65, 23.26], [0.13, 10.83, 23.94], [1.73, 2.12, 24.19], [3.37, 8.93, 24.51], [4.57, 2.16, 24.9], [4.2, 10.09, 25.11], [0.41, 3.95, 25.58], [2.21, 7.56, 25.64], [3.85, 6.44, 25.57], [0.69, 9.46, 25.89], [3.36, 10.94, 25.92], [1.09, 1.38, 27.03], [3.12, 2.72, 27.24], [1.49, 6.01, 27.04], [4.41, 5.2, 26.92], [2.86, 8.29, 27.24], [1.9, 2.25, 27.86], [1.75, 9.51, 28.63], [1.1, 3.43, 28.35], [3.61, 10.38, 28.61], [2.27, 1.5, 29.15], [4.01, 9.52, 42.91], [1.66, 9.52, 42.79], [2.86, 0.17, 42.02], [0.59, 0.17, 41.66], [4.15, 9.52, 40.73], [1.9, 9.52, 40.47], [3.48, 0.17, 39.64], [1.25, 0.17, 39.35], [0.22, 9.52, 38.53], [2.52, 9.52, 38.1], [3.58, 0.17, 37.33], [1.2, 0.17, 37.04], [4.2, 9.52, 36.13], [1.82, 9.52, 35.84], [2.87, 0.18, 35.04], [0.56, 0.18, 34.65], [4.13, 9.57, 33.81], [1.91, 9.52, 33.56], [3.43, 0.17, 32.48], [1.18, 0.17, 32.51], [0.25, 9.49, 31.56], [2.54, 9.39, 31.16], [3.88, 10.99, 30.13], [1.43, 0.18, 30.36], [4.01, 2.04, 42.91], [1.66, 2.04, 42.79], [2.86, 3.91, 42.02], [0.59, 3.91, 41.66], [4.15, 2.04, 40.73], [1.9, 2.04, 40.47], [3.48, 3.91, 39.64], [1.25, 3.91, 39.35], [0.22, 2.04, 38.53], [2.52, 2.04, 38.1], [3.58, 3.91, 37.33], [1.2, 3.91, 37.04], [4.2, 2.04, 36.13], [1.82, 2.04, 35.84], [2.88, 3.91, 35.08], [0.58, 3.89, 34.63], [4.14, 2.01, 33.79], [1.92, 2.05, 33.49], [3.5, 3.89, 32.72], [1.26, 3.9, 32.36], [0.19, 2.06, 31.5], [2.51, 2.24, 31.02], [3.7, 4.06, 30.47], [1.31, 4.19, 30.1], [4.01, 5.78, 42.91], [1.66, 5.78, 42.79], [2.86, 7.65, 42.02], [0.59, 7.65, 41.66], [4.15, 5.78, 40.73], [1.9, 5.78, 40.47], [3.48, 7.65, 39.64], [1.25, 7.65, 39.35], [0.22, 5.78, 38.53], [2.52, 5.78, 38.1], [3.58, 7.65, 37.33], [1.2, 7.65, 37.04], [4.2, 5.78, 36.13], [1.82, 5.78, 35.84], [2.88, 7.65, 35.08], [0.57, 7.66, 34.64], [4.13, 5.77, 33.85], [1.9, 5.76, 33.56], [3.52, 7.67, 32.72], [1.29, 7.64, 32.42], [0.23, 5.8, 31.58], [2.55, 5.81, 31.23], [3.76, 7.58, 30.42], [1.37, 7.54, 30.15]], "relaxed_positions_A": [[0.28, 1.24, 7.86], [1.91, 3.86, 7.49], [3.41, 10.55, 8.13], [0.36, 3.75, 8.36], [4.25, 0.35, 8.81], [0.48, 5.65, 8.99], [2.21, 8.93, 9.23], [3.87, 8.0, 9.2], [0.66, 10.86, 9.65], [3.39, 1.17, 9.73], [1.04, 3.09, 10.25], [3.0, 4.51, 10.37], [1.58, 7.55, 10.53], [4.5, 6.62, 10.53], [2.77, 9.85, 10.82], [1.92, 3.96, 11.17], [2.27, 0.39, 11.5], [1.07, 5.04, 11.74], [4.0, 0.44, 12.32], [2.37, 3.08, 12.24], [0.14, 8.0, 13.12], [1.7, 10.61, 13.19], [3.4, 6.07, 13.61], [4.58, 10.69, 13.99], [4.24, 7.16, 14.2], [0.42, 1.23, 14.6], [2.28, 4.47, 14.76], [4.0, 3.67, 14.88], [0.72, 6.54, 14.98], [3.4, 7.99, 15.12], [1.1, 9.95, 15.82], [3.02, 0.17, 15.95], [1.7, 3.04, 16.05], [4.58, 2.25, 16.17], [2.72, 5.48, 16.33], [1.94, 10.78, 16.73], [2.28, 7.25, 16.95], [1.1, 0.64, 17.33], [4.0, 7.32, 17.75], [2.43, 9.93, 17.81], [0.14, 3.72, 18.57], [1.7, 6.33, 18.64], [3.4, 1.79, 19.06], [4.58, 6.4, 19.44], [4.24, 2.88, 19.65], [0.42, 8.17, 20.05], [2.28, 0.19, 20.21], [4.0, 10.61, 20.33], [0.72, 2.26, 20.44], [3.4, 3.71, 20.57], [1.1, 5.66, 21.27], [3.02, 7.11, 21.4], [1.7, 9.98, 21.5], [4.58, 9.19, 21.62], [2.72, 1.2, 21.78], [1.94, 6.5, 22.18], [2.28, 2.97, 22.4], [1.1, 7.58, 22.78], [4.0, 3.04, 23.2], [2.43, 5.65, 23.26], [0.12, 10.8, 23.88], [1.73, 2.12, 24.17], [3.36, 8.91, 24.47], [4.57, 2.17, 24.89], [4.2, 10.07, 25.07], [0.38, 3.95, 25.53], [2.25, 7.55, 25.63], [3.9, 6.45, 25.57], [0.7, 9.44, 25.83], [3.37, 10.93, 25.88], [1.08, 1.38, 27.02], [3.11, 2.72, 27.21], [1.54, 5.95, 27.01], [4.44, 5.2, 26.9], [2.86, 8.28, 27.23], [1.89, 2.26, 27.85], [1.7, 9.54, 28.6], [1.08, 3.43, 28.33], [3.57, 10.39, 28.61], [2.27, 1.51, 29.14], [4.03, 9.56, 42.94], [1.68, 9.56, 42.82], [2.88, 0.21, 42.05], [0.61, 0.21, 41.69], [4.17, 9.56, 40.76], [1.92, 9.56, 40.5], [3.5, 0.21, 39.67], [1.27, 0.21, 39.38], [0.24, 9.56, 38.56], [2.54, 9.56, 38.12], [3.6, 0.21, 37.35], [1.22, 0.2, 37.07], [4.22, 9.56, 36.16], [1.84, 9.56, 35.87], [2.9, 0.21, 35.05], [0.59, 0.23, 34.66], [4.14, 9.6, 33.82], [1.92, 9.56, 33.58], [3.45, 0.21, 32.5], [1.2, 0.22, 32.48], [0.25, 9.52, 31.56], [2.55, 9.45, 31.21], [3.87, 11.01, 30.12], [1.42, 0.2, 30.33], [4.03, 2.07, 42.94], [1.68, 2.08, 42.82], [2.88, 3.95, 42.05], [0.61, 3.95, 41.69], [4.17, 2.08, 40.76], [1.92, 2.08, 40.5], [3.5, 3.95, 39.67], [1.27, 3.95, 39.38], [0.24, 2.08, 38.56], [2.54, 2.08, 38.12], [3.6, 3.95, 37.35], [1.22, 3.94, 37.07], [4.22, 2.08, 36.16], [1.84, 2.08, 35.87], [2.91, 3.95, 35.08], [0.62, 3.92, 34.64], [4.15, 2.05, 33.8], [1.93, 2.08, 33.5], [3.52, 3.93, 32.71], [1.28, 3.94, 32.33], [0.18, 2.11, 31.48], [2.53, 2.27, 30.95], [3.71, 4.12, 30.45], [1.31, 4.24, 30.07], [4.03, 5.81, 42.94], [1.68, 5.82, 42.82], [2.88, 7.69, 42.05], [0.61, 7.69, 41.69], [4.17, 5.82, 40.76], [1.92, 5.82, 40.5], [3.5, 7.69, 39.67], [1.27, 7.69, 39.38], [0.24, 5.82, 38.56], [2.54, 5.82, 38.12], [3.6, 7.69, 37.35], [1.22, 7.68, 37.07], [4.22, 5.82, 36.16], [1.84, 5.82, 35.87], [2.91, 7.69, 35.09], [0.61, 7.7, 34.66], [4.14, 5.81, 33.85], [1.91, 5.8, 33.58], [3.55, 7.7, 32.74], [1.32, 7.68, 32.4], [0.23, 5.85, 31.56], [2.56, 5.86, 31.26], [3.75, 7.62, 30.41], [1.39, 7.61, 30.13]], "largest_force_eV_per_A": 0.054}, "notes_on_the_results": {"warnings": ["Co₂Si relaxed to a volume 6% under that of the measured structure from which it started."]}, "run_times": ["structure search with the learned potential PET-MAD and D3 (152 atoms): 443 s on 16 vCPUs (AMD EPYC).", "r²SCAN+rVV10 potentials and edges of a bulk crystal in our DFT code (20 atoms): 8 s on 16 vCPUs (AMD EPYC).", "HSE06 band edges of a bulk crystal in our DFT code (20 atoms): 12 s on 16 vCPUs (Intel Xeon).", "r²SCAN+rVV10 relaxation of a slab in our DFT code, 3 runs (72 to 152 atoms): 76 to 754 s each on 16 vCPUs (Intel Xeon).", "r²SCAN+rVV10 single point of a slab in our DFT code, 3 runs (72 to 152 atoms): 110 to 759 s each on 16 vCPUs (AMD EPYC, Intel Xeon)."]}